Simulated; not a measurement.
{"material": "amorphous Mg₃₈Al₃₁Si₃₁ oxide", "nominal_atomic_percent": {"Al": 12.58, "Mg": 15.42, "O": 59.43, "Si": 12.58}, "how_its_cells_were_made": "The learned potential PET-MAD-S 1.6 cooled 6 melts of about 97 atoms (starting temperature 3800 to 4300 K) at 84 to 96 K/ps, with its pressure corrected to DFT's, to 45% of their starting temperature, and then to 300 K in a few ps. VASP, in r²SCAN+rVV10 without spin, then relaxed each glass's atoms and volume at 0 K. Springs kept the hot anions from pairing. So fast a quench leaves more disorder than a real glass has, and the composition may really crystallise or unmix.", "cells": 6, "density": {"method": "The volume that VASP's r²SCAN+rVV10 gave after the learned potential's quench.", "known_error": "It was 4% from the measured density (root mean square) in 45 oxide glasses and dense films.", "g_per_cm3": 2.84}, "thermal_conductivity": {"method": "Calculated by the harmonic theory of Allen and Feldman, in r²SCAN+rVV10 without spin, by our plane-wave PAW DFT code. That relaxed each cell's atoms again at its volume, to 0.003 eV/Å, and found its force constants by perturbation theory, at 500 eV and Γ. They were interpolated to 4×4×4 wavevectors, with the long-ranged forces of the Born charges. A mode's diffusivity sums its couplings to the others by the heat flux, and we gave that sum's delta function a Gaussian's standard deviation of 1.4 to 1.5 meV, which is four spacings of the lower half of the modes. The modes have Bose–Einstein statistics, and the structure is frozen at every temperature. Anharmonicity, the long free paths of sound waves, any electrons' heat and a film's interfaces are left out.", "known_error": "It usually reads low, and it failed its check on films. For about 55 bulk oxide glasses at room temperature, it gave a median 0.8 of the measured value, and 0.65 to 1.1 for eight in ten. About a quarter of those were measured as diffusivities, which we multiplied by our own heat capacities. For 19 oxide and nitride films the median was 0.8 too, but that range was 0.5 to 1.6, and it predicted the changes between one laboratory's films no better than assuming none. In–Zn and In–Ga–Zn oxides read 0.45 to 0.75, and no oxide of Hf or Zr could be checked. Other temperatures are nearly unchecked, and the cold values can be much lower still, as Si₃N₄'s was at 100 K.", "numerical_tests": "In tests on three to fourteen oxide cells each, other k-points, a higher cutoff or HSE06 moved the value at 300 K by under 2%. Twice the atoms moved Al₂O₃'s by 2%, and SiO₂'s by −1 ± 8%. VASP's force constants, with our own sum, agreed within 3% in two cells.", "at_300_k_w_per_m_k": 1.18, "its_standard_error_over_the_cells": 0.02, "by_cell_at_300_k_w_per_m_k": {"1": 1.14, "2": 1.19, "3": 1.25, "4": 1.14, "5": 1.21, "6": 1.14}, "thermal_diffusivity_at_300_k_mm2_per_s": 0.517, "by_temperature_w_per_m_k": {"100 K": 0.523, "150 K": 0.779, "200 K": 0.961, "250 K": 1.09, "300 K": 1.18, "400 K": 1.3, "500 K": 1.37, "600 K": 1.41}}, "minimum_thermal_conductivity": {"method": "Cahill and Pohl's formula, for comparison, with the speeds of sound from Voigt's averages of VASP's r²SCAN+rVV10 elastic constants. For those a learned potential proposed how the ions follow a strain.", "known_error": "For about 75 oxides and nitrides, the value at 300 K was a median 1.0 times the measured one, and 0.7 to 1.6 for eight in ten. Such cells' Young's moduli average about a fifth under the measured ones, so the speeds are probably a tenth low.", "longitudinal_and_transverse_speeds_km_per_s": [6.98, 3.84], "at_300_k_w_per_m_k": 1.3, "at_high_temperature_w_per_m_k": 1.6}, "thermodynamics": {"method": "Our harmonic sums over the same r²SCAN+rVV10 modes of our DFT code, at constant volume.", "known_error": "They weren't checked against measurements. They leave out anharmonicity, expansion, the glass transition and the configurational entropy.", "heat_capacity_j_per_g_k": {"100 K": 0.263, "150 K": 0.44, "200 K": 0.588, "250 K": 0.709, "300 K": 0.804, "400 K": 0.939, "500 K": 1.02, "600 K": 1.08}, "vibrational_entropy_at_300_k_j_per_k_and_mole_of_atoms": 14.5, "zero_point_energy_mev_per_atom": 90.4}, "vibrations": {"method": "Our sums over the same harmonic r²SCAN+rVV10 modes and Allen–Feldman diffusivities of our DFT code, with the cells pooled. A participation ratio is 1 where all atoms share a mode's energy equally.", "known_error": "They weren't checked against measurements. In four cells of various glasses, VASP's wavenumbers agreed within about 5 cm⁻¹ (root mean square). So small a cell describes the lowest band poorly, and overstates a localised mode's participation ratio.", "columns": ["per cent of the modes", "their mean diffusivity in mm²/s", "per cent of the conductivity at 300 K", "their mean participation ratio at Γ", "per cent of the infrared intensity at Γ, by the Born charges of every cell"], "by_wavenumber_per_cm": {"0 to 100": [3.7, 1.06, 11.6, 0.41, 0.5], "100 to 200": [12.7, 0.701, 25.3, 0.48, 2.5], "200 to 300": [15.1, 0.604, 24.1, 0.46, 4.7], "300 to 400": [14.1, 0.512, 17.1, 0.48, 8.3], "400 to 500": [12.7, 0.41, 10.7, 0.47, 12.0], "500 to 600": [10.6, 0.302, 5.6, 0.39, 10.5], "600 to 700": [7.7, 0.234, 2.6, 0.31, 9.1], "700 to 800": [5.8, 0.158, 1.0, 0.19, 10.7], "800 to 900": [5.2, 0.142, 0.6, 0.13, 13.4], "900 to 1000": [6.4, 0.182, 0.8, 0.15, 14.7], "1000 to 1100": [4.6, 0.198, 0.5, 0.11, 10.0], "1100 to 1200": [1.2, 0.149, 0.1, 0.04, 3.0], "1200 to 1300": [0.1, 0.072, 0.0, 0.02, 0.5]}}, "dielectric_response": {"method": "Perturbation theory in r²SCAN+rVV10 by our DFT code, on a shifted 2×2×2 mesh, with the ions' part from the harmonic modes at Γ. One soft mode can dominate that part in a cell, so these are medians over every cell.", "known_error": "These weren't themselves checked against measurements. In 356 oxide cells both constants were a median 2% above those of a method in VASP, whose static constant erred by about 25% against measured oxides. That one was 1.6 to 1.8 times too high for five of nine films with much La or Zr, and only 0.4 to 0.6 of the four highest measured constants, those of Nb₂O₅, SrTa₂O₆, LaLuO₃ and a bismuth borate.", "electronic_dielectric_constant": 2.59, "static_dielectric_constant": 7.63, "mean_born_charges_e": {"Al": 2.65, "Mg": 2.02, "O": -1.74, "Si": 3.05}}, "run_times": ["r²SCAN+rVV10 relaxation, perturbation theory with a field and Allen–Feldman sums in our DFT code, 6 runs (96 to 101 atoms): 310 to 405 s each on 16 vCPUs (AMD EPYC)."]}